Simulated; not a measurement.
{"formula": "Ti2Ni2RhIrGa2", "space_group": "P-4m2", "property": "Mössbauer parameters", "of": {"nucleus": "193Ir"}, "method": {"name": "r²SCAN", "program": "dft", "known_error": "These runs use the DFT code's usual PAW data, as the ground state did."}, "notes": ["The hyperfine field rests on the calculated magnetic order, leaves out its orbital and dipolar parts, which can be as large, and isn't given as a value. It has hardly been tested at this nucleus, and may be several times off.", "Spin–orbit coupling is left out, which can move the gradients at and beside Ir. In our tests it moved some heavy elements' by next to nothing, and Bi's in Bi₂Se₃ by over half.", "The gradients are those of the magnetic state, whose order, uneven filling of the orbitals or slight distortion can give a site a gradient or an asymmetry that the structure's symmetry forbids.", "The remaining notes are on the crystal's structure and ground state.", "r²SCAN can choose the wrong magnetic order, or give one to a crystal that really has none."], "caution": "The crystal's structure or ground state is in some doubt; see the notes after the results.", "structure": {"cell": {"a": 4.243, "c": 5.994}, "sites": [["Ti", "2g", 0, 0.5, 0.2499], ["Ni", "1a", 0, 0, 0], ["Ni", "1c", 0.5, 0.5, 0.5], ["Rh", "1b", 0.5, 0.5, 0], ["Ir", "1d", 0, 0, 0.5], ["Ga", "2g", 0, 0.5, 0.7535]], "relaxed_in": "r²SCAN", "starting_structure": "a calculated one from the Open Quantum Materials Database"}, "values": {"sites": {"Ir": {"isomer_shift_mm_per_s": 0.99, "quadrupole_splitting_mm_per_s": 0.12, "Vzz_1e21_V_per_m2": 0.73, "asymmetry": 0.8, "Vzz_axis": "at 50° to its shortest bond (to Ti)", "contact_hyperfine_field_T": null}}}, "ground_state": {"method": "r²SCAN", "program": "dft", "energy_above_hull_meV_per_atom": 39, "magnetic_order": "antiferromagnetic"}, "notes_on_the_results": {"notes": ["The parameters are for atoms at rest. Velocities are for the γ ray of 73 keV. The splitting has the sign of eQVzz, for the ground level's tabulated quadrupole moment Q of +751 mb (Stone, IAEA, INDC(NDS)-0833, 2021).", "At Ir the calculation gives a contact hyperfine field of size 1.1 T.", "By Löwdin's projections in the DFT code, Ir's d orbitals hold 8.05 electrons, and dxy + dx²−y² − (dxz + dyz)/2 − dz² is 0.00, with z along the axis of Vzz. These counts move charge from anions to cations, so they compare only between sites with like neighbours, and to about 0.03 electron. A positive imbalance makes Vzz more positive, but uneven p orbitals, which aren't counted, often outweigh it.", "The isomer shift is against Ir metal, from the density at the nucleus by a straight line that is fitted to the measured shifts of 7 sites. So few sites make the known error itself unsure, and five of them are complex ions, which we calculated in salts of our own choice.", "The remaining notes are on the crystal's structure and ground state.", "Only some starts reach its moments, and DFT often gives such a metal moments that the real one lacks, so this one's may not be real.", "Calculated moments can open a gap as narrow as this crystal's in one that is really a metal, as r²SCAN's do in TaSe₂, though a real gap may also be wider."]}, "run_times": {"this_property": ["r²SCAN single point with electric field gradients (16 atoms, 864 k-points, spin-polarised): 3.9 min on 16 vCPUs (Intel Xeon).", "r²SCAN single point with electric field gradients on a coarser k-mesh as a check (16 atoms, 384 k-points, spin-polarised): 2.1 min on 16 vCPUs (Intel Xeon).", "r²SCAN single point (16 atoms, 384 k-points, spin-polarised): 1.9 min on 16 vCPUs (AMD EPYC).", "Together these used 2.1 vCPU-hours."]}}